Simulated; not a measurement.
{"formula": "LiSbO3", "space_group": "Pnna", "property": "effective masses", "method": {"name": "r²SCAN without spin–orbit coupling or phonons, as the bare bands' conductivity masses, averaged over each edge's carriers at 300 K", "program": "The DFT code and BoltzTraP2 26.3.1", "known_error": "In our tests against HSE06 with spin–orbit coupling, r²SCAN's mean masses were 8% off for the electrons of 12 semiconductors and 13% off for the holes of nine, which were mostly too light."}, "notes": ["A carrier's mass is the harmonic mean over directions.", "The distance to the next band is the least at one k-point, among the states within 0.1 eV of the edge.", "The remaining notes are on the crystal's structure and ground state.", "The gap in r²SCAN is typically 20 to 30% too narrow, by our tests."], "structure": {"cell": {"a": 5.197, "b": 4.892, "c": 8.522}, "sites": [["Li", "4c", 0.25, 0, 0.1919], ["Sb", "4c", 0.25, 0, 0.5948], ["O", "4d", 0.5915, 0.25, 0.25], ["O", "8e", 0.0752, 0.2071, 0.4192]], "relaxed_in": "r²SCAN", "starting_structure": "a measured one from the Crystallography Open Database"}, "values": {"electron_mass_mₑ": 0.44, "electron_masses_by_direction_mₑ": {"along c": 0.39, "along a": 0.42, "along b": 0.56}, "electron_density_of_states_mass_mₑ": 0.44, "effective_density_of_conduction_states_at_300_K_per_cm3": 7.3e+18, "conduction_bottom_at": "Γ", "distance_to_the_next_conduction_band_eV": 1.91, "hole_mass_mₑ": 2.6, "hole_masses_by_direction_mₑ": {"along c": 1.2, "along b": 4.3, "along a": 8.6}, "hole_density_of_states_mass_mₑ": 3.4, "effective_density_of_valence_states_at_300_K_per_cm3": 1.6e+20, "valence_top_at": "Γ", "distance_to_the_next_valence_band_eV": 0.14}, "ground_state": {"method": "r²SCAN", "program": "dft", "energy_above_hull_meV_per_atom": 0, "magnetic_order": "none"}, "run_times": {"this_property": ["r²SCAN single point with band energies, 6 runs (20 atoms, 48 k-points): from 5 s (bands at 46 k-points) to 16 s (bands at 320 k-points) on 16 vCPUs, summing to 73 s.", "BoltzTraP2, band interpolation and Boltzmann transport (20 atoms, 5 bands, 541 irreducible k-points): 16 s on 4 vCPUs (AMD EPYC).", "Together these used 21 vCPU-minutes."]}}